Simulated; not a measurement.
{"what": "The least recoil energy that knocks AsS off a surface, as in sputtering and in the ion step of plasma atomic layer etching", "surface": "GaAs(100)-(2×2), ending in As–S pairs", "kick": "It's given to the group AsS, led by its As, with ligands that it shared with its neighbours, along the outward normal. All its atoms get the same velocity, whereas a real collision usually hits one. Of a recoil of the As alone, only 70% would be the motion of the group as a whole, so its threshold could be quite different.", "series": "Other records change the material, its ending, the modifier, its coverage, the kicked atoms or the angle.", "method": "Born–Oppenheimer molecular dynamics in plane-wave PAW DFT, with r²SCAN in VASP, a cutoff of 400 eV and no dipole correction. It has a shifted 2×2 mesh, Gaussian smearing of 0.08 eV, whose free energy it follows, and the PAW files As, Ga_d, H and S.", "search": "The kicked atoms are given one common velocity, and the rest start still, at 0 K. Velocity Verlet moves them on VASP's forces, with no thermostat and a time step that keeps each move under about 0.1 Å. As bonds stretch, the electrons are solved again from spin-polarised starts, and a lower state is taken. A trial near the threshold then goes back to about where that state became the lower. The energy that it still gains is added to the outward motion of the kicked atoms and their ligands. A trial ends once the leading atom has turned back, or has come clear, with whatever it carries, by 2.5 Å more than the covalent radii's sum and at least 4 Å, or by 0.8 Å less once it's over the whole slab and pulled by under 0.2 eV/Å. One that does neither in 1.6 ps or 700 steps, or that nears the slab's next image, counts as not leaving. One that is clear counts as leaving if it has energy to spare. That is its kinetic energy along the normal, less the binding that remains and the numerical drift of the total energy, of which a hot molecule, or one with atoms that weren't kicked, is charged only its rise's share. The binding comes from the slab and the fragment calculated apart, each neutral and as it stands. Kicks are tried until one that takes it off and one that doesn't lie within 6%. That assumes that a stronger kick never does less, which can fail where the atom runs into others or can take them with it. Where that seemed likely, a weaker kick was tried too.", "limits": "This is one site and one direction, and counts only the first flight. What leaves is taken to be neutral, and the electrons stay in their lowest state that was found. Their total spin is free to change, which a real flight may be too quick for, and would then cost more. There are no vibrations, which would spread the threshold, and no spin–orbit coupling, which would lower it for a heavy open-shell atom. It isn't the ion energy at which sputtering begins, since an ion passes on only part of its energy, and that has to be turned outwards.", "check_against_measurements": "Three thresholds in r²SCAN were checked against electron-beam damage. A threshold's largest part is the energy to free an atom, which was checked by 24 elements' cohesive energies, without zero-point or spin–orbit terms. In r²SCAN those are a mean of 0.36 eV (6%) off, and the differences between elements 0.51 eV (25%), of which 94% have the right sign. The three thresholds meet the marks that were set beforehand, and those differences miss theirs, of 20%. Neither check has a surface of this sort, so it's unchecked.", "slab": "Ga₃₂As₃₆H₄S₄, over 128 Å². The slab was cut from the bulk crystal, with 9 atomic layers and a back of As dimers with one H each, which fills its bands. The lowest 4 layers and their H are held. Its lattice is r²SCAN+rVV10's, from our DFT code. Its free atoms were relaxed in r²SCAN in VASP, to a largest force of 0.04 eV/Å.", "threshold_in_r²SCAN": {"eV": 7.4, "between_eV": [7.381, 7.787], "found": "where the spare energy vanishes, by interpolation", "the_As_leaves_just_above_it_as": "AsS", "ratio_to_the_frozen_removal_energy": 1.05}, "the_kicked_atoms": {"about": "In r²SCAN, before the kick. Bonds are judged by distance, up to 1.25 times the covalent radii's sum, but none is counted between a compound's cations, and only one for an H on a non-metal. Bader's charges scatter by about 0.1 e between like atoms.", "kicked_mass_Da": 107.0, "depth_of_the_As_under_the_highest_atom_Å": 0.0, "bonds_to_the_rest_Å": {"As–Ga": [2.52, 2.53], "S–Ga": [2.44, 2.44]}, "bonds_within_the_group_Å": {"As–S": [2.36]}, "Bader_charges_e": {"the_kicked_As": -0.1, "the_whole_group": -0.86, "mean_of_the_atoms_that_hold_it": {"Ga": 0.77}}, "the_slab's_gap_on_these_k_points_eV": 1.44}, "frozen_removal_energy": {"about": "The energy to take the kicked atoms far away with every atom frozen, theirs and the slab's, as single points on the r²SCAN structure. The slab and the free atoms are each neutral, and each the lowest that a few starting spins led to. The other methods start from r²SCAN's electronic states, and only rVV10 has long-range dispersion. Nothing relaxes, so it's more than a desorption energy.", "eV": {"r²SCAN": 7.09, "r²SCAN+rVV10": 7.39, "PBEsol": 7.04, "RPBE": 5.83, "HSE06": 7.18}, "the_methods": "agree that it costs energy", "spread_eV": 1.56, "spread_%_of_r²SCAN's": 22.0, "moments_in_r²SCAN_μB": {"free AsS": 1, "the slab that is left": 1.0}}, "trials_in_r²SCAN": [{"kick_eV": 7.381, "outcome": "AsS comes clear, but would fall back", "after_fs": 297, "steps_calculated": 76, "highest_rise_of_the_group's_centre_Å": 3.53, "kinetic_energy_along_the_normal_eV": 0.07, "binding_that_remains_eV": 0.12, "spare_eV": -0.04, "gained_by_changes_of_spin_state_eV": 0.03, "drift_of_the_total_energy_%_of_the_kick": -0.3}, {"kick_eV": 7.787, "outcome": "AsS leaves", "after_fs": 167, "steps_calculated": 47, "highest_rise_of_the_group's_centre_Å": 3.21, "kinetic_energy_along_the_normal_eV": 0.74, "binding_that_remains_eV": 0.15, "spare_eV": 0.6, "gained_by_changes_of_spin_state_eV": 0.02, "drift_of_the_total_energy_%_of_the_kick": -0.2}, {"kick_eV": 10.22, "outcome": "AsS leaves", "after_fs": 114, "steps_calculated": 40, "highest_rise_of_the_group's_centre_Å": 3.4, "kinetic_energy_along_the_normal_eV": 3.23, "binding_that_remains_eV": 0.18, "spare_eV": 3.07, "gained_by_changes_of_spin_state_eV": 0.02, "drift_of_the_total_energy_%_of_the_kick": -0.2}], "the_slowest_flight_that_left": {"about": "In r²SCAN, after the kick of 7.787 eV. The rise, the kinetic energy and the pull are along the normal, for the centre of mass of the kicked atoms with any ligands that hung on them, less any that have broken away. Their moment is that within the PAW spheres, which hold only part of it.", "columns": ["fs", "rise_Å", "kinetic_energy_eV", "the_cell's_potential_energy_eV", "pull_back_eV_per_Å", "moment_μB"], "rows": [[15.08, 0.55, 6.58, 1.18, 3.87, 0.0], [31.75, 1.07, 4.32, 3.24, 4.44, 0.0], [52.81, 1.58, 2.36, 4.76, 2.91, 0.38], [78.18, 2.03, 1.47, 5.66, 1.17, 0.42], [112.15, 2.53, 0.98, 5.87, 0.75, 0.56], [150.37, 3.01, 0.78, 5.66, 0.25, 0.47]], "hardest_pull_eV_per_Å": 4.52, "at_a_rise_of_Å": 0.9, "as_AsS_comes_clear": {"angle_from_the_normal_deg": 8, "kinetic_energy_of_its_sideways_motion_eV": 0.01, "kinetic_energy_of_its_rotation_and_vibration_eV": 0.01, "kinetic_energy_of_the_slab_eV": 1.14, "largest_move_of_an_atom_of_the_slab_Å": 0.78}}, "tests_of_the_method": {"The frozen removal energy in r²SCAN on a Γ-centred 3×3 mesh": {"eV": 7.08, "difference_eV": 0.0, "difference_%": 0.0}}, "structure": {"about": "In Å, with atoms counted from 0.", "cell": [[11.295, 0.0, 0.0], [0.0, 11.295, 0.0], [0.0, 0.0, 26.6]], "symbols": ["As", "As", "As", "As", "As", "As", "As", "As", "Ga", "Ga", "Ga", "Ga", "Ga", "Ga", "Ga", "Ga", "As", "As", "As", "As", "As", "As", "As", "As", "Ga", "Ga", "Ga", "Ga", "Ga", "Ga", "Ga", "Ga", "As", "As", "As", "As", "As", "As", "As", "As", "Ga", "Ga", "Ga", "Ga", "Ga", "Ga", "Ga", "Ga", "As", "As", "As", "As", "As", "As", "As", "As", "Ga", "Ga", "Ga", "Ga", "Ga", "Ga", "Ga", "Ga", "S", "As", "S", "As", "S", "As", "S", "As", "H", "H", "H", "H"], "positions": [[10.476, 4.823, 3.442], [0.935, 6.565, 3.046], [9.291, 9.296, 3.442], [1.889, 1.906, 3.046], [3.643, 3.648, 3.442], [7.536, 7.554, 3.046], [4.828, 10.471, 3.442], [6.583, 0.917, 3.046], [8.467, 5.849, 4.57], [0.004, 8.27, 4.57], [8.271, 11.29, 4.589], [0.201, 2.829, 4.589], [2.623, 5.642, 4.589], [5.848, 8.477, 4.589], [2.82, 0.202, 4.57], [5.652, 2.622, 4.57], [1.412, 4.236, 6.159], [4.236, 7.06, 5.9], [1.412, 9.883, 5.86], [4.236, 1.412, 6.121], [7.06, 4.236, 5.86], [9.883, 7.06, 6.121], [7.06, 9.883, 6.159], [9.883, 1.412, 5.9], [0.0, 5.648, 7.432], [2.824, 8.471, 7.432], [0.0, 0.0, 7.432], [2.824, 2.824, 7.432], [5.648, 5.648, 7.432], [8.471, 8.471, 7.432], [5.648, 0.0, 7.432], [8.471, 2.824, 7.432], [4.296, 4.182, 8.845], [7.102, 7.01, 8.845], [4.176, 9.937, 8.846], [7.017, 1.462, 8.845], [9.823, 4.29, 8.846], [1.37, 7.11, 8.845], [9.943, 9.829, 8.846], [1.454, 1.362, 8.845], [2.843, 5.649, 10.098], [5.629, 8.471, 10.098], [2.812, 11.287, 10.42], [5.659, 2.832, 10.42], [8.46, 5.639, 10.42], [0.011, 8.48, 10.42], [8.491, 0.001, 10.098], [11.276, 2.823, 10.098], [7.059, 4.236, 11.936], [9.883, 7.059, 11.907], [7.06, 9.883, 11.408], [9.883, 1.412, 11.44], [1.412, 4.236, 11.408], [4.236, 7.06, 11.44], [1.412, 9.883, 11.936], [4.236, 1.412, 11.907], [5.539, 5.876, 13.082], [8.247, 8.585, 13.062], [5.872, 11.181, 13.062], [8.58, 2.596, 13.082], [0.225, 5.533, 13.062], [2.932, 8.243, 13.082], [11.186, 0.228, 13.082], [2.599, 2.938, 13.062], [10.434, 3.693, 14.235], [2.03, 6.425, 14.586], [9.333, 10.426, 14.236], [0.794, 2.047, 14.587], [3.685, 4.778, 14.235], [6.442, 7.694, 14.586], [4.786, 9.341, 14.235], [7.678, 0.777, 14.586], [10.191, 4.472, 2.0], [9.575, 9.648, 2.0], [3.928, 4.0, 2.0], [4.544, 10.119, 2.0]], "held_atoms": [0, 1, 2, 3, 4, 5, 6, 7, 8, 9, 10, 11, 12, 13, 14, 15, 16, 17, 18, 19, 20, 21, 22, 23, 24, 25, 26, 27, 28, 29, 30, 31, 72, 73, 74, 75], "kicked_atoms": [65, 68], "direction_of_the_kick": [0, 0, 1], "moves_of_over_0.2_Å_by_the_end_of_the_trial_at_7.787_eV": {"Ga 40": [0.02, -0.03, 0.21], "Ga 41": [-0.17, -0.15, 0.28], "Ga 47": [0.15, 0.16, 0.26], "As 52": [-0.01, 0.19, 0.43], "As 53": [-0.21, -0.01, 0.44], "Ga 56": [0.45, 0.3, -0.05], "Ga 60": [0.14, 0.37, 0.68], "Ga 61": [-0.36, -0.12, 0.69], "Ga 63": [-0.31, -0.46, -0.06], "S 64": [-0.04, -0.1, 0.24], "As 65": [0.21, -0.13, 3.29], "As 67": [-0.12, -0.15, 0.19], "S 68": [-0.03, 0.06, 3.02], "As 69": [0.14, 0.11, 0.19], "S 70": [0.1, 0.04, 0.23]}}, "run_times": ["r²SCAN relaxation in VASP (76 atoms): 960 s on 32 vCPUs (AMD EPYC).", "single point in VASP (r²SCAN), 7 runs (74 to 76 atoms): 234 to 2,084 s each on 32 vCPUs (AMD EPYC, Intel Xeon).", "single points of a free atom or molecule in VASP, in several spin states (r²SCAN), 4 runs (2 atoms): 92 to 157 s each on 16 vCPUs (AMD EPYC).", "a leg of a r²SCAN trajectory in VASP, 11 runs (76 atoms): 2,193 to 5,511 s each on 32 vCPUs (AMD EPYC, Intel Xeon).", "single points in VASP (r²SCAN, r²SCAN+rVV10, PBEsol, RPBE), 2 runs (74 to 76 atoms): 388 to 1,465 s each on 32 vCPUs (AMD EPYC, Intel Xeon).", "single points of a free atom or molecule in VASP, in several spin states (r²SCAN, r²SCAN+rVV10, PBEsol, RPBE) (2 atoms): 219 s on 16 vCPUs (Intel Xeon).", "r²SCAN single point in VASP, with Bader's charges by critic2 (76 atoms): 208 s on 32 vCPUs (AMD EPYC).", "single points in VASP (r²SCAN, HSE06), 2 runs (74 to 76 atoms): 4,213 to 12,325 s each on 32 vCPUs (AMD EPYC, Intel Xeon).", "single points of a free atom or molecule in VASP, in several spin states (r²SCAN, HSE06) (2 atoms): 209 s on 16 vCPUs (Intel Xeon)."]}